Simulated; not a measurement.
{"formula": "Al2Te3", "space_group": "R3", "property": "band gap", "method": {"name": "HSE06, without phonons or spin–orbit coupling, but for the values that name the coupling", "program": "dft", "known_error": "In our tests on 150 semiconductors to which it gave 1 to 4 eV, HSE06 missed the measured gap by 0.3 eV on average, and was up to about 1 eV too narrow in ionic ones."}, "notes": ["HSE06's band edges were sought on its k-mesh, at points where the ground state's bands lie at or near their edges, and where its own levels pointed to a narrower gap. So a place that symmetry doesn't fix is usually taken from those bands, and is only rough.", "The change that spin–orbit coupling makes to the gap is from HSE06 made self-consistent with it.", "In our tests on 16 gaps under 4 eV, HSE06 with the coupling was 0.2 eV narrower than measured on average, and it can be 1 eV narrower in an ionic crystal.", "Coordinates of k are in the reciprocal axes of the conventional cell."], "caution": "The crystal's structure or ground state is in some doubt; see the notes after the results.", "structure": {"cell": {"a": 7.24, "c": 20.898}, "sites": [["Al", "3a", 0, 0, 0], ["Al", "9b", -0.0093, 0.3227, 0.4692], ["Te", "3a", 0, 0, 0.1942], ["Te", "3a", 0, 0, 0.5295], ["Te", "3a", 0, 0, 0.8596], ["Te", "9b", 0.0206, 0.3362, 0.3492]], "relaxed_in": "r²SCAN+rVV10", "starting_structure": "a calculated one from the Materials Project"}, "values": {"band_gap_eV": 1.41, "gap_type": "indirect, but nearly direct", "valence_top_at": "Γ", "conduction_bottom_at": "near k = (0.43, 0.14, 0)", "least_direct_gap_eV": 1.43, "least_direct_gap_at": "Γ", "band_gap_with_spin_orbit_eV": 1.12, "gap_type_with_spin_orbit": "indirect", "least_direct_gap_with_spin_orbit_eV": 1.16}, "measured": ["Measured on Al2Te3 (phase not stated): band gap 2.5 eV.", "Measured on Al2Te3 (hexagonal, P63mc): band gap 2.3 eV.", "Measured on Al2Te3 (phase not stated): band gap 2.4 eV.", "Measured on Al2Te3 (hexagonal, P63mc): band gap 2.2 eV.", "Measured on Al2Te3 (wurtzite, P63mc): optical gap 2.2 eV (300 K)."], "ground_state": {"method": "r²SCAN+rVV10", "program": "dft", "energy_above_hull_meV_per_atom": 60, "band_gap_eV": 1.07, "band_gap_with_spin_orbit_eV": 0.81, "magnetic_order": "none"}, "notes_on_the_results": {"notes": ["The remaining notes are on the crystal's structure and ground state.", "The crystal's relaxation moved far from the starting structure.", "The crystal's strongest bonds, judged by their lengths, formed layers before its relaxation, and now form a three-dimensional network.", "The crystal lies 60 meV per atom above another structure of this formula, one from the Materials Project in space group P2_1/c."]}, "run_times": {"this_property": ["HSE06 single point with band energies, 2 runs (10 atoms): 34 s (4×4×4 k-mesh, bands at 3 k-points) and 38 s (16 k-points, bands at 2 k-points) on 16 vCPUs.", "HSE06+SOC single point with band energies (10 atoms, 16 k-points, bands at 2 k-points): 4.0 min on 16 vCPUs (Intel Xeon).", "Together these used 83 vCPU-minutes."]}}